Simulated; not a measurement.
{"formula": "C7H4N4O3Zn", "space_group": "P2_1/c", "property": "spin–orbit splittings at the band edges", "method": {"name": "r²SCAN with spin–orbit coupling", "program": "dft", "known_error": "In our tests on 11 semiconductors with no atom heavier than tellurium, r²SCAN's split-off energies were typically 5% under the measured ones (in Carrier and Wei, arXiv:cond-mat/0403409), while its gaps are usually too narrow, and its spin splittings have had only one test against measurement (Sakano et al., arXiv:1205.3005)."}, "notes": ["The bands, and so the gap, were made self-consistent with spin–orbit coupling, with no atom moved.", "The crystal has an inversion, which with time reversal keeps every level twofold, so no band's spins are split.", "Coordinates of k are in the reciprocal axes of the conventional cell.", "The remaining notes are on the crystal's structure and ground state.", "The gap in r²SCAN+rVV10 is typically 20 to 30% too narrow, by our tests."], "values": {"r²SCAN_gap_without_the_coupling_eV": 3.77, "r²SCAN_gap_with_the_coupling_eV": 3.77, "valence_top_at": "zone-boundary point k = (0.5, 0, 0)", "conduction_bottom_at": "zone-boundary point k = (0.5, 0, 0)", "valence_spin_splitting_meV": 0, "valence_spin_splitting_coefficient_α_eV_Å": 0, "conduction_spin_splitting_meV": 0, "conduction_spin_splitting_coefficient_α_eV_Å": 0}, "structure": {"cell": {"a": 9.161, "b": 10.015, "c": 8.663, "beta": 110.17}, "sites": [["Zn", "4e", 0.1669, 0.1916, 0.3431], ["C", "4e", 0.0066, 0.058, 0.7353], ["C", "4e", 0.1159, 0.7076, 0.9395], ["C", "4e", 0.1845, 0.5838, 0.991], ["C", "4e", 0.2834, 0.6867, 0.6526], ["C", "4e", 0.3105, 0.5697, 0.1418], ["C", "4e", 0.3607, 0.1857, 0.1594], ["C", "4e", 0.486, 0.699, 0.3699], ["O", "4e", 0.2359, 0.1929, 0.0387], ["O", "4e", 0.3648, 0.1645, 0.304], ["O", "4e", 0.3784, 0.0327, 0.7067], ["N", "4e", 0.0063, 0.1894, 0.7036], ["N", "4e", 0.1052, 0.0104, 0.3778], ["N", "4e", 0.1653, 0.6746, 0.5166], ["N", "4e", 0.3531, 0.6958, 0.2183], ["H", "4e", 0.0873, 0.0119, 0.8444], ["H", "4e", 0.3344, 0.5983, 0.7231], ["H", "4e", 0.4775, 0.6182, 0.4509], ["H", "4e", 0.4866, 0.707, 0.9331]], "relaxed_in": "r²SCAN+rVV10", "starting_structure": "a measured one from the Crystallography Open Database"}, "ground_state": {"method": "r²SCAN+rVV10", "program": "dft", "energy_above_hull_meV_per_atom": 140, "magnetic_order": "none"}, "notes_on_the_results": {"notes": ["Without the coupling, neither edge is a threefold level that lies clear of the other bands, so no split-off energy is given."]}, "run_times": {"this_property": ["r²SCAN single point, 2 runs (76 atoms): 8 s (16 k-points) and 19 s (48 k-points) on 16 vCPUs (AMD EPYC).", "r²SCAN single point with band energies, 3 runs (76 atoms, 16 k-points): from 17 s (bands at 17 k-points) to 37 s (bands at 61 k-points) on 16 vCPUs (AMD EPYC), summing to 76 s.", "r²SCAN+SOC single point with band energies (76 atoms, 16 k-points, with a search for the band edges over many further k-points): 49 s on 16 vCPUs (AMD EPYC).", "Together these used 41 vCPU-minutes."]}}